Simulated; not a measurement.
{"formula": "Fr2Cd2Te2S", "space_group": "C2/m", "property": "orbital make-up of the electronic states", "method": {"name": "r²SCAN+rVV10, with Löwdin's projections of the states", "program": "our DFT code", "known_error": "In our tests on 61 crystals, our DFT code and VASP agreed within 0.05 eV on a centre and 1 point on a share nine times in ten, but another choice of orbitals often changes a share by 10 to 60% of itself, and typically moves a centre by 0.1 eV, or by 0.3 for an early metal's d and 0.7 for a metal's p."}, "notes": ["Our DFT code projects the states on free atoms' orbitals, made orthogonal by Löwdin's method, and our own script averages over energy, so counts and shares are approximate.", "A shell's centre is the mean energy of the middle 80% of its filled states, over all its element's atoms, and its marks are the means around their 10% and 90% points. Its count includes its share of the bonds, so a formally empty shell has one too.", "In our tests against measurement (in arXiv:1505.05245 and arXiv:2007.11150), r²SCAN put the d states of Zn and Cd 1.6 to 3.2 eV too high.", "Energies are from the valence-band top, and states are counted down to −17 eV. A shell may have gaps between its marks, so its centre is a mean and needn't be a level. Weight in a distant band can pull a mark far out, and the centre too.", "The shares of the highest filled and the lowest empty state are means over any states that are degenerate with them. Those within 0.3 eV can differ, since a flatter band nearby can outweigh that state.", "These states are calculated without spin–orbit coupling, which would split Te 5p.", "The remaining notes are on the crystal's structure and ground state.", "Nearly all the compounds of Fr from which the hull is built are copies of like elements' compounds, so a missing competing phase is likelier than usual.", "The gap in r²SCAN+rVV10 is typically 20 to 30% too narrow, by our tests.", "With spin–orbit coupling a gap in r²SCAN+rVV10 is usually too narrow, so it needn't be nearer the real one than the gap without."], "caution": "Some of these results are doubtful; see the notes after them.", "values": {"filled_shells": {"Cd 4d": {"electrons_per_atom": 10.0, "centre_eV": -8.09, "lower_mark_eV": -8.4, "upper_mark_eV": -7.8}, "Te 5s": {"electrons_per_atom": 1.9, "centre_eV": -10.29, "lower_mark_eV": -10.6, "upper_mark_eV": -7.3}, "Te 5p": {"electrons_per_atom": 5.1, "centre_eV": -1.47, "lower_mark_eV": -3.7, "upper_mark_eV": -0.4}, "S 3p": {"electrons_per_atom": 5.3, "centre_eV": -1.16, "lower_mark_eV": -4.2, "upper_mark_eV": -0.3}}, "shares_within_0.3_eV_of_the_valence_band_top_percent": {"S 3p": 47, "Te 5p": 47, "Cd 4d": 2, "the rest": 4}, "shares_within_0.3_eV_of_the_conduction_band_bottom_percent": {"Te 5p": 18, "Te 5s": 6, "S 3p": 1, "the rest": 76}, "shares_of_the_highest_filled_state_percent": {"Te 5p": 56, "S 3p": 39, "Cd 4d": 3, "the rest": 2}, "shares_of_the_lowest_empty_state_percent": {"Te 5s": 17, "Te 5p": 10, "the rest": 72}}, "structure": {"cell": {"a": 14.722, "b": 4.659, "c": 9.098, "beta": 121.58}, "sites": [["Fr", "4i", 0.4425, 0, 0.6791], ["Cd", "4i", 0.1871, 0, 0.0693], ["Te", "4i", 0.1914, 0, 0.7495], ["S", "2a", 0, 0, 0]], "relaxed_in": "r²SCAN+rVV10", "starting_structure": "a guess, made by putting other elements into another crystal's structure, with its cell estimated from like compounds, by learned potentials and a fit to DFT's volumes"}, "ground_state": {"method": "r²SCAN+rVV10", "program": "our DFT code", "energy_above_hull_meV_per_atom": 11, "magnetic_order": "none"}, "notes_on_the_results": {"notes": ["The rest of the states lies in shells that aren't named, such as most elements' outer s, or in no orbital, as between the atoms. At the conduction-band bottom it is so large that the named shells are a poor description. Most metals' empty p shells aren't projected on, so their neighbours' counts and shares take in part of that weight."]}, "run_times": {"this_property": ["Our DFT code, r²SCAN+rVV10 single point with density of states (7 atoms, 6×6×6 k-mesh, 14×14×14 k-mesh for the density of states): 81 s on 16 vCPUs (Intel Xeon)."]}}